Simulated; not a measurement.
{"formula": "Cd3ZnO4", "space_group": "Cmmm", "property": "band gap under pressure", "method": {"name": "r²SCAN, from cells of slightly less and more volume with the shape and atoms relaxed, at 0 K", "program": "dft", "known_error": "In our tests of r²SCAN on nine mostly stiff crystals without moments, the gap's dE/d ln V was on average 1.0 eV from the measured one and its dE/dP 7 meV per GPa, though a soft crystal's error per GPa can be many times that."}, "notes": ["The remaining notes are on the crystal's structure and ground state.", "The gap of an oxide of Zn, Cd, In or tetravalent Sn in r²SCAN is often half the real one."], "caution": "Some of these results are doubtful; see the notes after them.", "structure": {"cell": {"a": 6.528, "b": 9.164, "c": 3.277}, "sites": [["Cd", "2a", 0, 0, 0], ["Cd", "4f", 0.25, 0.25, 0.5], ["Zn", "2b", 0.5, 0, 0], ["O", "4h", 0.2558, 0, 0.5], ["O", "4i", 0, 0.272, 0]], "relaxed_in": "r²SCAN", "starting_structure": "a calculated one from the Alexandria database"}, "values": {"gap_slope_with_pressure_meV_per_GPa": 2.7, "gap_slope_with_log_volume_eV": -0.37, "least_direct_gap_slope_with_log_volume_eV": -0.4, "hydrostatic_bulk_modulus_GPa": 140}, "ground_state": {"method": "r²SCAN", "program": "dft", "energy_above_hull_meV_per_atom": 71, "band_gap_eV": 0.1, "magnetic_order": "none"}, "notes_on_the_results": {"notes": ["With 1% less and more volume (steps of 0.01 in ln V), and the shape and atoms relaxed, the pressure changes by +1.45 and −1.35 GPa, which is a bulk modulus of 140 GPa. Each 1% of volume changes a by 0.36%, b by 0.19% and c by 0.45%.", "The r²SCAN gap changes by +5 meV when squeezed and by −3 meV when stretched, so dE/d ln V is −0.37 eV and dE/dP is 2.7 meV per GPa.", "The least direct gap changes by +5 meV when squeezed and by −3 meV when stretched, so its dE/d ln V is −0.40 eV and its dE/dP is 2.9 meV per GPa.", "A slope of under 1 eV in the volume is within the method's error, so even its sign is unsure.", "The remaining notes are on the crystal's structure and ground state.", "Another structure of this formula, one from Alexandria in space group Pmn2_1, lies 9 meV per atom below the crystal."]}, "run_times": {"this_property": ["r²SCAN relaxation in a fixed cell, 8 runs (8 atoms, 384 k-points): from 5 s (1 step) to 9 s (2 steps) on 16 vCPUs (AMD EPYC), summing to 58 s.", "r²SCAN single point with band energies, 2 runs (8 atoms, 240 k-points): 16 s (bands at 208 k-points) and 16 s (bands at 185 k-points) on 4 vCPUs (AMD EPYC).", "r²SCAN single point with band energies (8 atoms, 384 k-points, bands at 336 k-points): 8 s on 16 vCPUs (AMD EPYC).", "Together these used 20 vCPU-minutes."]}}